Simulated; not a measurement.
{"formula": "Mg2Pd6H", "space_group": "Fm-3m", "property": "relaxed structure and formation energy", "method": {"name": "r²SCAN", "program": "dft", "known_error": "On alloys and other crystals with few anions or none in our tests, it missed measured formation enthalpies by 0.05 eV per atom and volumes by 1.5% on average. Its competing phases and elements may have used any of our builds. Put on one zero, their energies agreed within 0.13 meV per atom in nine of ten, but about one magnetic run in fifty ended in another state."}, "notes": ["A learned potential took the relaxation's first steps, and DFT finished it. No distortion of lower symmetry was looked for, except any that an order of spins or orbitals brings, so the crystal may be unstable against one.", "The hull is built from a list of measured and predicted phases of these elements, in the same method. Most of those were relaxed by a learned potential and then loosely by DFT, which in a few left the potential's cell as it was.", "In our tests the cohesive energies of 22 transition metals missed by 0.4 eV per atom on average, and a compound carries its elements' errors in proportion.", "The states at the Fermi level are averaged over about 0.1 eV.", "The formation energy is relative to hcp Mg, fcc Pd (ferromagnetic in r²SCAN, unlike the real metal; the moments lower that metal by about 10 meV per Pd atom) and H₂ molecules.", "Our list of phases has no other structure of this formula, so none was compared."], "values": {"formation_energy_eV_per_atom": -0.455, "energy_above_hull_meV_per_atom": 5, "cohesive_energy_eV_per_atom": 3.83, "band_gap_eV": 0.0, "states_at_fermi_level_per_eV_per_atom": 0.71, "unenhanced_sommerfeld_coefficient_mJ_per_K2_per_mol_of_atoms": 1.68, "density_g_per_cm3": 9.2, "volume_Å3_per_atom": 13.8, "magnetic_order": "none", "dimensions_of_bonding": 3, "is_polar": false, "nearest_neighbours_Å": {"Pd–H": 1.99, "Mg–Pd": 2.8}, "neighbours": {"Mg": "12 Pd at 2.80 Å [cuboctahedron]", "Pd": "1 H at 1.99 Å, 8 Pd (4 at 2.78 and 4 at 2.82 Å) and 4 Mg at 2.80 Å", "H": "6 Pd at 1.99 Å [HPd₆ octahedron]"}, "shortest_distances_of_other_pairs_Å": {"Mg–Mg": 3.96}, "lowest_mixture_of_other_formulas": [{"formula": "MgPd3H", "space_group": "Pm-3m", "share_of_atoms": 0.556, "formation_energy_eV_per_atom": -0.45, "structure_is_from": "Alexandria"}, {"formula": "MgPd3", "space_group": "I4/mmm", "share_of_atoms": 0.444, "formation_energy_eV_per_atom": -0.471, "structure_is_from": "the Materials Project"}], "energy_above_that_mixture_meV_per_atom": 5}, "structure": {"cell": {"a": 7.919}, "sites": [["Mg", "8c", 0.25, 0.25, 0.25], ["Pd", "24e", 0.2519, 0, 0], ["H", "4a", 0, 0, 0]], "relaxed_in": "r²SCAN", "before_relaxation": {"source": "a calculated one from the Alexandria database", "space_group": "Fm-3m", "cell": {"a": 7.993}, "sites": [["Mg", "8c", 0.25, 0.25, 0.25], ["Pd", "24e", 0.2519, 0, 0], ["H", "4a", 0, 0, 0]]}}, "notes_on_the_results": {"notes": ["The relaxed crystal is itself among the listed phases, one from Alexandria.", "No lower state came from starting with parallel or opposed spins."]}, "run_times": {"relaxation_and_ground_state": ["The learned potential PET-MAD, first guess at the structure, which DFT may not use (9 atoms): 12 s on 4 vCPUs (AMD EPYC).", "r²SCAN single point, 10 runs (9 atoms): from 3 s (7×7×7 k-mesh, light settings) to 14 s (7×7×7 k-mesh, spin-polarised, light settings) on 4 vCPUs, summing to 77 s.", "r²SCAN single point, 3 runs (18 atoms, spin-polarised, light settings): from 8 s to 17 s (both of those: 256 k-points) on 16 vCPUs (Intel Xeon), summing to 39 s.", "r²SCAN relaxation (9 atoms, 7×7×7 k-mesh, 5 steps): 10 s on 4 vCPUs (Intel Xeon).", "r²SCAN single point with band energies (9 atoms, 7×7×7 k-mesh, bands at 72 k-points): 7 s on 4 vCPUs (Intel Xeon).", "Together these used 17 vCPU-minutes."]}}